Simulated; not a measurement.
{"material": "amorphous SiO₂/largely crystalline HfO₂ with an oxide layer of 50% Sc and 50% Y", "family": "dipole layers between amorphous silica and largely crystalline hafnia", "design": {"dopant": "Y", "codopant": "Sc", "share": 50}, "added_cations_1e14_per_cm2": {"Sc": 3.63, "Y": 3.63}, "method": "Learned potentials made this structure. NEP89 quenched the two films, and PET-MAD relaxed them, and then, with every mass set to 25 u, melted the middle of the stack at 5000 K, held it at 3200 K for 4.5 ps, cooled it to 1400 K in 9 ps and then to 100 K, and relaxed it. r²SCAN at 500 eV (PAW, Γ point, dipole correction) then relaxed it for up to 12 steps, towards 0.12 eV/Å. Atoms tagged 0 stayed where the potentials put them, and those tagged 2 moved as one body. The undoped stacks' and crystalline oxides' values were calculated beforehand in the DFT code, with the same PAW files. A threshold shift is the vacuum step of a blank, which is the same stack with a layer of HfO₂, less this stack's.", "check_against_measurements": "This method missed its check: for six elements, differences between mean shifts were 0.32 V off, where 0.25 was allowed and predicting no change gives 0.44. That supports a large change's direction, and not its size. The other quantities are unchecked. Measured with Sc alone, in other stacks: −0.05 V for a whole film of its oxide, with fixed charge taken out (Adachi et al., ECS Transactions 11(4), 157, 2007). Measured with Y alone, in other stacks: −0.14 V for 0.1 nm of its oxide, and −0.22 V for 0.7 nm (Zheng et al., IEEE Transactions on Electron Devices, 2022).", "limits": "There is no silicon channel, gate metal or fixed charge, and the layer was put at the interface by hand. The potentials have no explicit long-range electrostatics. PET-MAD's energies favour large dipoles more than r²SCAN's do, so it probably exaggerates differences between layers. The slab's free faces can set its gap. The melt's height is fixed by an assumed volume for each oxide, which the added thickness mostly repeats.", "note": "This is one small glass. Its step scatters from glass to glass by 0.6 to 1.2 V, depending on the layer, so only the mean of many is a prediction. A state's shares are as the DFT code divides it among the atoms, and another division would give other shares.", "zero_of_the_shifts": "The blank only adds HfO₂ to HfO₂, which should shift nothing, yet its vacuum step lies 0.26 ± 0.05 V from that of the stack with no layer, for an unknown cause. So the zero of these shifts is unsure by about that much, and those from the blank were mostly more negative than the measured ones.", "threshold_shift_of_all_cells_V": {"mean": -0.287, "standard_error": 0.081, "cells": 128, "mean_from_the_stack_with_no_layer": -0.023}, "r2SCAN": {"vacuum_step_hafnia_less_silica_eV": -0.856, "slab_gap_eV": 3.82, "highest_filled_state_shares": {"O": 0.95, "Si": 0.01, "Hf": 0.01, "Sc": 0.02, "Y": 0.02}, "lowest_empty_state_shares": {"O": 0.47, "Si": 0.51, "Hf": 0.0, "Sc": 0.01, "Y": 0.0}, "threshold_shift_V": -0.532, "largest_force_left_eV_per_angstrom": 0.088, "dopants": {"Sc": {"effective_coordination_number": 4.36, "oxygen_bond_angstrom": 2.032, "share_of_its_oxygens_on_Si": 0.4, "share_of_its_oxygens_on_Hf": 0.7}, "Y": {"effective_coordination_number": 5.44, "oxygen_bond_angstrom": 2.266, "share_of_its_oxygens_on_Si": 0.36, "share_of_its_oxygens_on_Hf": 0.77}}, "Si_O_Si_bridges": 42, "oxygens_on_one_Si": 12, "O_O_bonds": 0}, "structure_from_the_learned_potentials": {"cell_angstrom": [10.5, 10.5, 29.0], "elements": "O O O Si O O Si Si O O O O O O Si O O Si Si O O O Si O O Si Si Si Si O O O Si Si O O O O O O O O O Si O Si O O O O O O Si Si Si O Si O Si O Si O O Si O Si Si O O O O O O O Hf O O O Hf O O O Hf O O O O Hf Hf Hf O Hf Hf Hf O Hf Hf O Hf O Hf Hf O O O Hf Hf O O O O O Hf O O O Hf O O O Hf Hf O Hf O Hf Hf O O O O O O O O O Hf O O O O O O O O Sc O O O O O Y O Y O O O Sc O Y Sc Y O Sc", "tags": "00101011101100111000011000001111010101111000110011001100011111110000110021212221121112122211212111211121221221111212221222212111111222112222121211111111111111111111", "positions_angstrom": [[1.993, 1.491, 8.891], [4.124, 2.274, 7.494], [1.6, 10.012, 11.921], [9.264, 4.665, 5.97], [8.48, 10.286, 10.69], [5.684, 2.677, 5.463], [4.973, 10.35, 9.521], [3.626, 3.147, 11.43], [8.732, 6.319, 13.744], [8.797, 4.752, 7.525], [7.343, 8.214, 11.954], [0.909, 5.736, 9.628], [2.145, 7.383, 7.954], [10.11, 0.345, 8.647], [7.095, 5.556, 10.556], [6.93, 8.539, 19.367], [3.523, 3.336, 9.822], [0.971, 0.713, 7.884], [4.201, 2.12, 5.888], [4.209, 0.537, 5.526], [8.827, 8.846, 5.98], [4.996, 2.366, 11.848], [8.671, 0.006, 9.175], [0.707, 1.694, 6.601], [6.186, 9.282, 5.959], [2.077, 8.446, 6.722], [9.853, 7.606, 6.289], [4.667, 9.713, 6.347], [6.314, 1.508, 11.451], [3.841, 0.146, 13.245], [6.904, 5.067, 12.092], [6.678, 4.519, 9.345], [0.854, 7.152, 8.919], [4.875, 7.284, 14.123], [7.365, 2.613, 7.594], [5.93, 6.655, 10.408], [4.688, 10.034, 7.936], [3.682, 0.174, 10.447], [1.141, 7.396, 12.541], [0.706, 8.359, 10.053], [2.486, 1.982, 11.929], [10.065, 7.369, 7.916], [2.804, 2.816, 5.315], [7.881, 3.848, 8.511], [6.088, 1.052, 9.871], [7.368, 5.543, 13.56], [1.689, 9.894, 7.326], [1.978, 3.761, 7.592], [7.514, 2.467, 11.96], [8.641, 5.935, 10.417], [3.549, 8.567, 6.046], [7.71, 10.076, 7.983], [2.997, 0.356, 11.922], [7.944, 2.599, 13.546], [2.926, 2.761, 8.461], [8.186, 3.61, 5.297], [1.425, 3.113, 6.207], [5.564, 9.033, 10.173], [8.12, 9.583, 12.349], [9.758, 9.013, 12.37], [5.873, 7.968, 11.322], [6.157, 6.309, 14.279], [6.624, 0.136, 12.326], [0.696, 8.678, 11.644], [9.304, 6.249, 5.553], [7.235, 2.443, 5.971], [7.643, 9.903, 6.372], [7.726, 0.898, 5.681], [8.995, 3.242, 9.549], [9.476, 2.285, 13.573], [0.268, 4.088, 5.636], [0.856, 7.983, 5.738], [8.233, 4.856, 23.651], [9.254, 6.486, 18.095], [1.689, 3.104, 23.275], [9.336, 1.42, 20.015], [8.231, 1.357, 23.646], [0.218, 10.105, 21.889], [9.604, 8.354, 22.176], [1.653, 1.167, 19.209], [7.484, 4.047, 14.28], [0.216, 3.106, 21.887], [2.742, 6.643, 19.53], [10.193, 1.158, 16.076], [9.29, 4.845, 20.101], [2.94, 10.112, 21.691], [3.99, 8.289, 20.077], [1.69, 10.105, 23.277], [1.69, 6.603, 23.27], [6.94, 6.604, 23.278], [7.023, 9.996, 16.725], [2.57, 3.034, 19.564], [4.356, 8.356, 22.173], [2.95, 10.066, 19.593], [2.984, 8.357, 23.643], [8.166, 10.114, 19.592], [7.826, 6.61, 19.539], [9.418, 8.297, 19.977], [6.937, 3.104, 23.275], [4.021, 3.111, 18.258], [7.921, 3.065, 19.527], [0.054, 4.848, 18.53], [0.541, 1.356, 23.703], [2.192, 3.974, 14.57], [2.984, 4.854, 23.641], [9.604, 1.355, 22.175], [8.845, 10.208, 15.906], [5.793, 8.358, 23.703], [5.466, 3.104, 21.885], [4.252, 10.13, 18.058], [10.003, 8.528, 16.034], [0.601, 4.277, 12.322], [5.192, 1.452, 18.163], [2.942, 6.606, 21.687], [5.068, 8.445, 15.251], [5.468, 6.606, 21.889], [4.351, 1.354, 22.175], [0.543, 4.857, 23.701], [1.316, 3.376, 17.855], [8.192, 10.105, 21.692], [6.939, 10.105, 23.275], [9.602, 4.855, 22.176], [8.234, 8.355, 23.649], [1.972, 5.52, 13.164], [0.543, 8.352, 23.702], [5.303, 4.905, 18.306], [10.43, 8.128, 18.08], [6.569, 6.448, 17.926], [1.539, 4.869, 19.915], [4.087, 1.345, 20.058], [3.914, 6.526, 17.893], [8.19, 6.605, 21.693], [0.218, 6.604, 21.881], [5.792, 4.855, 23.7], [6.852, 1.186, 19.358], [4.074, 5.0, 20.01], [4.355, 4.854, 22.171], [5.79, 1.354, 23.702], [2.937, 3.1, 21.688], [2.983, 1.356, 23.651], [1.279, 6.411, 17.849], [8.188, 3.108, 21.691], [6.798, 4.781, 19.795], [5.47, 10.106, 21.882], [3.5, 6.488, 14.352], [0.022, 1.646, 17.991], [4.843, 4.63, 16.28], [1.617, 8.588, 19.094], [7.085, 1.705, 14.588], [9.26, 3.262, 18.061], [6.552, 3.17, 17.773], [2.705, 5.399, 16.175], [3.431, 4.55, 12.124], [5.566, 8.35, 17.542], [0.951, 6.191, 14.883], [5.026, 1.535, 16.14], [4.848, 7.896, 12.582], [10.181, 7.466, 14.223], [9.512, 10.066, 18.046], [5.622, 0.022, 14.572], [6.081, 3.202, 15.798], [1.008, 2.517, 13.673], [8.162, 9.734, 14.023], [10.088, 4.621, 10.545]]}, "structure_after_r2SCAN": {"cell_angstrom": [10.5, 10.5, 29.0], "elements": "O O O Si O O Si Si O O O O O O Si O O Si Si O O O Si O O Si Si Si Si O O O Si Si O O O O O O O O O Si O Si O O O O O O Si Si Si O Si O Si O Si O O Si O Si Si O O O O O O O Hf O O O Hf O O O Hf O O O O Hf Hf Hf O Hf Hf Hf O Hf Hf O Hf O Hf Hf O O O Hf Hf O O O O O Hf O O O Hf O O O Hf Hf O Hf O Hf Hf O O O O O O O O O Hf O O O O O O O O Sc O O O O O Y O Y O O O Sc O Y Sc Y O Sc", "tags": "00101011101100111000011000001111010101111000110011001100011111110000110021212221121112122211212111211121221221111212221222212111111222112222121211111111111111111111", "positions_angstrom": [[1.993, 1.491, 8.891], [4.124, 2.274, 7.494], [1.47, 10.062, 11.882], [9.264, 4.665, 5.97], [8.405, 10.338, 10.664], [5.684, 2.677, 5.463], [4.904, 10.356, 9.502], [3.561, 3.143, 11.426], [8.663, 6.276, 13.525], [8.797, 4.752, 7.525], [7.279, 8.163, 11.785], [0.907, 5.759, 9.666], [2.145, 7.383, 7.954], [10.11, 0.345, 8.647], [7.006, 5.564, 10.409], [6.703, 8.652, 19.072], [3.535, 3.318, 9.817], [0.971, 0.713, 7.884], [4.201, 2.12, 5.888], [4.209, 0.537, 5.526], [8.827, 8.846, 5.98], [4.903, 2.34, 11.901], [8.666, 0.032, 9.157], [0.707, 1.694, 6.601], [6.186, 9.282, 5.959], [2.077, 8.446, 6.722], [9.853, 7.606, 6.289], [4.667, 9.713, 6.347], [6.189, 1.49, 11.402], [3.688, 0.119, 13.221], [6.838, 5.003, 11.915], [6.609, 4.506, 9.229], [0.854, 7.152, 8.919], [4.783, 7.254, 13.97], [7.365, 2.613, 7.594], [5.803, 6.624, 10.287], [4.688, 10.034, 7.936], [3.605, 0.112, 10.436], [1.084, 7.414, 12.445], [0.694, 8.404, 9.991], [2.411, 1.989, 11.892], [10.065, 7.369, 7.916], [2.804, 2.816, 5.315], [7.881, 3.848, 8.511], [5.951, 1.1, 9.825], [7.299, 5.51, 13.364], [1.689, 9.894, 7.326], [1.978, 3.761, 7.592], [7.402, 2.418, 11.879], [8.548, 5.952, 10.254], [3.549, 8.567, 6.046], [7.71, 10.076, 7.983], [2.89, 0.36, 11.879], [7.976, 2.549, 13.403], [2.926, 2.761, 8.461], [8.186, 3.61, 5.297], [1.425, 3.113, 6.207], [5.547, 9.036, 10.073], [8.021, 9.536, 12.211], [9.664, 8.978, 12.263], [5.791, 7.941, 11.194], [6.067, 6.258, 14.064], [6.473, 0.094, 12.228], [0.627, 8.701, 11.575], [9.304, 6.249, 5.553], [7.235, 2.443, 5.971], [7.643, 9.903, 6.372], [7.726, 0.898, 5.681], [8.953, 3.222, 9.561], [9.496, 2.285, 13.208], [0.268, 4.088, 5.636], [0.856, 7.983, 5.738], [7.987, 5.01, 23.22], [9.046, 6.647, 17.657], [1.443, 3.257, 22.844], [9.106, 1.573, 19.592], [7.985, 1.511, 23.215], [-0.028, 10.258, 21.458], [9.358, 8.508, 21.745], [1.448, 1.371, 18.826], [7.456, 4.001, 14.085], [-0.03, 3.26, 21.456], [2.496, 6.819, 19.13], [10.226, 1.279, 15.662], [9.069, 4.998, 19.664], [2.694, 10.265, 21.26], [3.796, 8.458, 19.612], [1.444, 10.258, 22.846], [1.444, 6.757, 22.839], [6.694, 6.758, 22.847], [6.894, 10.149, 16.591], [2.384, 3.246, 19.153], [4.11, 8.51, 21.742], [2.712, 10.253, 19.175], [2.738, 8.51, 23.212], [7.911, 10.266, 19.125], [7.634, 6.753, 19.131], [9.193, 8.461, 19.539], [6.691, 3.258, 22.844], [3.808, 3.258, 17.804], [7.726, 3.201, 19.117], [-0.17, 5.02, 18.1], [0.295, 1.509, 23.272], [2.138, 3.949, 14.396], [2.738, 5.008, 23.21], [9.358, 1.508, 21.744], [8.668, 10.448, 15.605], [5.547, 8.512, 23.272], [5.22, 3.257, 21.454], [3.982, 10.321, 17.614], [9.871, 8.717, 15.704], [0.539, 4.259, 12.208], [4.987, 1.596, 17.779], [2.696, 6.76, 21.256], [5.022, 8.44, 15.065], [5.222, 6.76, 21.457], [4.105, 1.508, 21.744], [0.297, 5.011, 23.27], [1.155, 3.593, 17.416], [7.946, 10.259, 21.261], [6.693, 10.258, 22.844], [9.356, 5.009, 21.745], [7.988, 8.508, 23.218], [1.862, 5.493, 13.004], [0.297, 8.506, 23.27], [5.13, 5.032, 17.949], [10.234, 8.293, 17.69], [6.362, 6.59, 17.562], [1.291, 5.03, 19.512], [3.874, 1.514, 19.634], [3.719, 6.635, 17.55], [7.944, 6.758, 21.262], [-0.028, 6.758, 21.45], [5.546, 5.008, 23.269], [6.611, 1.341, 19.014], [3.817, 5.089, 19.6], [4.109, 5.008, 21.74], [5.544, 1.508, 23.27], [2.691, 3.254, 21.257], [2.737, 1.51, 23.22], [1.077, 6.605, 17.514], [7.942, 3.262, 21.26], [6.59, 4.917, 19.425], [5.224, 10.259, 21.451], [3.382, 6.514, 14.192], [-0.132, 1.805, 17.617], [4.736, 4.748, 15.941], [1.404, 8.773, 18.719], [7.317, 1.611, 14.57], [9.077, 3.398, 17.636], [6.372, 3.288, 17.425], [2.522, 5.371, 15.976], [3.406, 4.576, 12.057], [5.264, 8.457, 17.36], [0.807, 6.149, 14.722], [4.911, 1.67, 15.737], [4.764, 7.904, 12.444], [10.07, 7.475, 14.058], [9.369, 10.295, 17.662], [5.542, 0.005, 14.4], [5.936, 3.336, 15.453], [0.965, 2.373, 13.748], [7.99, 9.657, 13.865], [10.022, 4.645, 10.517]]}, "run_times": ["melt and quench of 2 cells with the learned potential PET-MAD, 64 runs (164 atoms): 2,066 to 5,312 s each on 4 vCPUs (AMD EPYC, Intel Xeon).", "r²SCAN relaxation, 128 runs (164 atoms): 88 to 698 s each on 16 vCPUs (AMD EPYC, Intel Xeon).", "HSE06 single point, 4 runs (164 atoms): 453 to 908 s each on 16 vCPUs (AMD EPYC, Intel Xeon)."]}